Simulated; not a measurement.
{"formula": "NaPbNpBr6", "space_group": "P-31c", "property": "refractive index and optical absorption", "method": {"name": "r²SCAN+rVV10 by independent particles, moved to HSE06's gap, without excitons, local fields, phonons or spin–orbit coupling", "program": "dft", "known_error": "We have no test on magnets, and in our tests on 54 other crystals with direct gaps over 1.2 eV, it missed the refractive index measured below the gap by 3% on average."}, "notes": ["In a magnet one shift for all transitions is crude, and those within an ion's own shell, which colour many such crystals, are missing. With Pb and Np, spin–orbit coupling could lower the edge by anything from almost nothing to about 1.2 eV, and no value from this spectrum is corrected for that. If p, d or f levels of Pb and Np form a band edge, spin–orbit coupling mixes them, which can brighten a weak or forbidden transition, though not one that parity forbids, and can shrink the spread between polarisations. r²SCAN+rVV10 misplaces the f levels of Np, so the transitions from or to them are unreliable.", "Spin–orbit coupling, which is left out, splits a partly filled f shell, and may change the gap and this spectrum markedly.", "The onsets share the error of HSE06's gap. We have no test on such magnets, and in our tests on four magnetic dioxides of actinides HSE06 missed the measured gap by 0.3 eV on average.", "The remaining notes are on the crystal's structure and ground state.", "A partly filled 5f shell has several states in r²SCAN, and a calculation can end in one that is up to 0.1 eV per atom above the lowest, with another gap and another ranking of the magnetic orders.", "The ground state's moments on neptunium are the spins alone, without the orbital moments that spin–orbit coupling brings. The real moments on neptunium, and their order, may be quite different, or they may vanish.", "r²SCAN puts the filled 5f levels of neptunium too high and the empty ones too low, so the real gap may be much wider than r²SCAN's, as it was by 1.5 to 2 eV in our tests of three dioxides.", "With spin–orbit coupling a gap in r²SCAN+rVV10 is usually too narrow, so it needn't be nearer the real one than the gap without.", "r²SCAN+rVV10 can choose the wrong magnetic order, or give one to a crystal that really has none."], "caution": "Some of these results are doubtful; see the notes after them.", "values": {"refractive_index_at_long_wavelengths": 1.87, "electronic_permittivity": 3.49, "refractive_index_at_589_nm": 1.91, "refractive_index_at_589_nm_by_polarisation": {"across c": 1.92, "along c": 1.9}, "birefringence_at_long_wavelengths": 0.019, "birefringence_at_589_nm": 0.018, "abbe_number": 29, "onset_of_direct_absorption_at_1_per_μm_eV": 4.66, "onset_above_band_gap_eV": 1.06, "onset_of_direct_absorption_at_10_per_μm_eV": 4.92, "direct_absorption_at_589_nm_per_μm": 0, "efficiency_of_an_ideal_solar_cell_0.5_μm_thick_by_direct_absorption_percent": 0.1}, "structure": {"cell": {"a": 7.425, "c": 12.89}, "sites": [["Na", "2b", 0, 0, 0], ["Pb", "2c", "1/3", "2/3", 0.25], ["Np", "2d", "2/3", "1/3", 0.25], ["Br", "12i", 0.0138, 0.3482, 0.6209]], "relaxed_in": "r²SCAN+rVV10", "starting_structure": "a calculated one from the Alexandria database"}, "ground_state": {"method": "r²SCAN+rVV10", "program": "dft", "energy_above_hull_meV_per_atom": 55, "magnetic_order": "ferromagnetic", "kind_of_order_is_decided_in_this_method": false}, "notes_on_the_results": {"notes": ["Every transition is moved up by 1.75 eV, which makes the least direct gap 3.60 eV, as in HSE06. That is also its band gap.", "The transition across r²SCAN+rVV10's least direct gap, at Γ, is forbidden or nearly so: its Kane energy 2|p|²/m is under 0.01 eV. The first transition at that point whose mean Kane energy is 1 eV or more lies 1.61 eV higher.", "Direct absorption that is under 1 per μm, but can still matter in a thick piece, begins at the least direct gap of 3.60 eV.", "Some polarisation reaches 1 per μm at 3.76 eV, but from 3.80 to 4.64 eV none does, and only at 4.70 eV do they all. By axis, it is first reached at 4.70 eV across c and 3.76 eV along c. In between, the strongest absorption falls back to 0.00 per μm, at 4.23 eV.", "Up to 11 eV, the mean ε₂, smoothed by 0.1 eV, has peaks of 1.7 at 5.1 eV, 6.5 at 6.8 eV and 9.9 at 7.5 eV.", "A weaker band lies below the main absorption, and the onset at 1 per μm may be either's.", "The remaining notes are on the crystal's structure and ground state.", "The magnetic order is undecided, since the lowest states are too close to rank with confidence."]}, "run_times": {"this_property": ["HSE06 single point with band energies (18 atoms, 18 k-points, bands at 2 k-points, spin-polarised): 6.8 min on 16 vCPUs (Intel Xeon).", "HSE06 single point with band energies (18 atoms, 18 k-points, bands at 2 k-points, spin-polarised): 3.4 min on 32 vCPUs (Intel Xeon).", "PBEsol+U single point, 2 runs (18 atoms, 2×2×2 k-mesh, spin-polarised): 22 to 49 s each on 4 vCPUs (Intel Xeon).", "PBEsol+U search for the lowest filling of the orbitals (18 atoms, 2×2×2 k-mesh, spin-polarised, light settings): 48 s on 4 vCPUs (Intel Xeon).", "r²SCAN+rVV10 single point with independent-particle optics, 2 runs (18 atoms, 96 k-points, spin-polarised): 45 s (1 k-point for the optics, 60 empty bands) and 18 min (129 empty bands, k·p interpolation between the k-points) on 16 vCPUs.", "Together these used 8.8 vCPU-hours."]}}